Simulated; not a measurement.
{"formula": "Ho3Cu3Sb4", "space_group": "I-43d", "property": "lattice thermal conductivity", "of": {"temperature_K": 600}, "method": {"name": "the phonons' Boltzmann equation with three-phonon, four-phonon and isotope scattering, and wave-like tunnelling between branches, on forces from r²SCAN", "program": "Our DFT code, phono3py 4.13 and FourPhonon 1.3, with our own scripts for the force constants", "known_error": "In our test of r²SCAN near 300 K on 44 crystals that are bonded in three dimensions, it lay typically 13% above single crystals' measured values and 50% above polycrystals', and one in ten was off by a factor of 2."}, "notes": ["The crystal is taken as perfectly ordered, and any mixing of its elements on one kind of site, as in a solid solution, would usually lower the conductivity, and greatly if their masses differ widely.", "The conductivity is a mean over directions, for the perfect lattice as it is at 0 K, whether or not that survives to this temperature.", "The force constants were fitted to the forces in 50 randomly displaced supercells, with Born charges found by perturbation theory in our DFT code with r²SCAN.", "The strongest bonds set the cubic forces' share, which says little of a loosely held atom.", "The carriers' medians are weighted by the heat that each mode carries, and that of the free path needn't be the product of the other two. These medians follow whichever modes still carry the heat, so more scattering can raise them.", "Branches are counted from the lowest at each wavevector.", "The phonons' mesh has 343 wavevectors, and a listed mode's share of the heat is that of all its equivalent wavevectors together. The modes nearest Γ also stand for the longer waves that the mesh misses, so their shares, and those of the lowest frequencies, depend on the mesh.", "Tunnelling between branches is in the conductivity, and is left out of the shares of the heat and of the medians.", "The 4f levels of Ho, which scatter phonons and hold heat in a real crystal, are left out.", "Wavevectors q are in the reciprocal axes of the conventional cell.", "Our tests of these vibrations against measurement had no crystal with a partly filled 4f shell in the core.", "The values leave out spin–orbit coupling.", "The remaining notes are on the crystal's structure and ground state.", "Ho is calculated as trivalent, with its 4f electrons held in the core, so their moment and levels are left out. Its PAW file is pslibrary's, regenerated with an added f projector that was set by agreement with VASP.", "With spin–orbit coupling a gap in r²SCAN is usually too narrow, so it needn't be nearer the real one than the gap without.", "The ground state's values with spin–orbit coupling are our DFT code's without it, plus the changes that VASP finds in r²SCAN, since our DFT code can't add it with our PAW files that hold 4f electrons in the core."], "caution": "The crystal's structure or ground state is in some doubt; see the notes after the results.", "structure": {"cell": {"a": 9.512}, "sites": [["Ho", "12a", 0.375, 0, 0.25], ["Cu", "12b", 0.875, 0, 0.25], ["Sb", "16c", 0.0788, 0.0788, 0.0788]], "relaxed_in": "r²SCAN", "starting_structure": "a calculated one from the Materials Project"}, "values": {"conductivity_W_per_m_K": 1.1, "isotopically_pure_conductivity_W_per_m_K": 1.1, "conductivity_in_100_nm_grains_W_per_m_K": 0.87, "frequency_below_which_heat_is_carried_in_100_nm_grains_cm-1": {"50%": 41, "90%": 115}, "percent_of_heat_by_the_lowest_three_branches_in_100_nm_grains": 69, "lattice_thermal_diffusivity_mm2_per_s": 0.57, "isochoric_heat_capacity_MJ_per_m3_K": 1.91, "heat_carriers": {"median_free_path_nm": 17, "median_speed_km_per_s": 2.2, "median_lifetime_ps": 7.6, "percent_of_heat_capacity_that_carries_half_the_heat": 0.5}, "frequency_below_which_heat_is_carried_cm-1": {"50%": 33, "90%": 107}, "percent_of_heat_by_frequency_cm-1": {"0 to 20": 23, "20 to 40": 32, "40 to 60": 23, "60 to 80": 5, "80 to 100": 6, "100 to 120": 4, "120 to 140": 5, "over 140": 2}, "percent_of_heat_by_branch": {"1": 25, "2": 26, "3": 26, "4": 2, "5": 0, "6": 0, "7 to 60": 22}, "modes_that_carry_the_most_heat": [{"branch": 3, "at": "q = (1/7, 1/7, 0)", "equivalent_wavevectors": 12, "frequency_cm-1": 29, "speed_km_per_s": 4.0, "lifetime_ps": 13, "percent_of_heat": 14.2}, {"branch": 1, "at": "q = (1/7, 1/7, 0)", "equivalent_wavevectors": 12, "frequency_cm-1": 17, "speed_km_per_s": 2.4, "lifetime_ps": 30, "percent_of_heat": 11.6}, {"branch": 2, "at": "q = (1/7, 1/7, 0)", "equivalent_wavevectors": 12, "frequency_cm-1": 18, "speed_km_per_s": 2.4, "lifetime_ps": 30, "percent_of_heat": 11.4}, {"branch": 3, "at": "q = (2/7, 1/7, 1/7)", "equivalent_wavevectors": 24, "frequency_cm-1": 49, "speed_km_per_s": 3.5, "lifetime_ps": 5.0, "percent_of_heat": 6.3}, {"branch": 2, "at": "q = (2/7, 1/7, 1/7)", "equivalent_wavevectors": 24, "frequency_cm-1": 29, "speed_km_per_s": 2.2, "lifetime_ps": 9.4, "percent_of_heat": 4.4}, {"branch": 1, "at": "q = (2/7, 1/7, 1/7)", "equivalent_wavevectors": 24, "frequency_cm-1": 29, "speed_km_per_s": 2.1, "lifetime_ps": 7.8, "percent_of_heat": 3.5}, {"branch": 3, "at": "q = (2/7, 0, 0)", "equivalent_wavevectors": 6, "frequency_cm-1": 41, "speed_km_per_s": 3.8, "lifetime_ps": 8.3, "percent_of_heat": 3.4}, {"branch": 2, "at": "q = (3/7, 2/7, 1/7)", "equivalent_wavevectors": 48, "frequency_cm-1": 42, "speed_km_per_s": 1.8, "lifetime_ps": 4.0, "percent_of_heat": 2.1}], "heat_capacity_weighted_anharmonic_linewidth_percent_of_frequency": 3.0, "cubic_forces_at_classical_thermal_displacements_percent_of_harmonic": 25, "four_phonon_percent_of_heat_carrying_phonons_scattering": 8, "tunnelling_percent_of_conductivity": 18}, "ground_state": {"method": "r²SCAN", "program": "our DFT code", "energy_above_hull_meV_per_atom": 0, "magnetic_order_without_4f_moments": "none"}, "notes_on_the_results": {"notes": ["The conductivity would be 8% higher without four-phonon scattering, and unchanged in the relaxation-time approximation.", "Our own correction for the longest sound waves, which phono3py's mesh samples poorly, gives 16% of the conductivity.", "The grains' walls are taken to scatter every phonon. The conductivity in grains includes 0.19 W/(m K) of tunnelling, which was calculated again with the walls' scattering added to the modes' widths.", "Tunnelling isn't calculated again for the mean values without four-phonon scattering and with one isotope of each element, but is held at 0.19 W/(m K).", "By the fitted force constants, the lowest optical mode at Γ is 63 cm⁻¹, with 82% of its kinetic energy on Ho and 14% on Sb; and the lowest mode of the waves that double the cell, at N, is 51 cm⁻¹, moving the atoms mostly across the wavevector, with 59% of its kinetic energy on Ho, 27% on Sb and 14% on Cu. A mode can be low because its atoms are heavy, so these shares needn't show which atom is held most loosely.", "A separate calculation of its harmonic spectrum, by frozen waves, found no imaginary mode at its own wavevectors.", "The remaining notes are on the crystal's structure and ground state.", "The ground state's band edges weren't searched for again with spin–orbit coupling, so its gap with that may be too wide.", "Without spin–orbit coupling, a narrow gap in r²SCAN of a compound of Sb, Te, Hg or Tl can be too wide as well as too narrow."]}, "run_times": {"this_property": ["Drawing of randomly displaced supercells: 1 s on 4 vCPUs (AMD EPYC).", "Our DFT code, r²SCAN single point, 54 runs: from 44 s (60 atoms, 12 k-points) to 9.2 min (100 atoms, 36 k-points) on 16 vCPUs, summing to 2.2 h.", "Our DFT code, r²SCAN DFPT permittivity and Born charges with their ground state (20 atoms, 5×5×5 k-mesh, 10×10×10 k-mesh for the field's response in a reduced basis): 8.7 min on 16 vCPUs (AMD EPYC).", "phono3py and FourPhonon, phonon Boltzmann transport with three-phonon scattering and randomly sampled four-phonon processes, after a fit of force constants to given forces (20 atoms, 343 three-phonon q-points): 1.9 min on 16 vCPUs (AMD EPYC).", "Together these used 38 vCPU-hours."]}}